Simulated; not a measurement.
{"formula": "LaInO3", "space_group": "Pnma", "property": "point defect", "of": {"defect": "interstitial In"}, "method": {"name": "DD-RSH-CAM supercell at one k-point, with the atoms held where r²SCAN left them after a search in PBEsol, and corrected for its size", "program": "VASP 6.6.1, with our DFT code for the band gap and the permittivities, and pydefect 0.10.1 for the correction", "known_error": "This sort of defect wasn't checked systematically, but donors' levels deeper than 0.1 eV were 0.4 eV from measured ones on average, and anion vacancies' 0.2 eV."}, "notes": ["Charges from +3 to +1 were calculated, in a supercell of 80 atoms whose images lie 11.5 Å apart. There, at one mean-value k-point, away from Γ, VASP relaxed eight defect structures with PBEsol, and then, with r²SCAN, the best at each charge that the defect held. A relaxation stops, often at its first step in the second functional, once it is predicted to gain under 4 meV more in the first or 8 meV in the second, and that gain is counted. One that runs out of steps may have up to 50 meV left. The size correction (after Kumagai and Oba) uses a static permittivity of 22 to 28 by axis.", "Only its likeliest places were calculated, so a lower one may have been missed. Only the nearest neighbours are listed, so longer bonds may be left out.", "In our tests on nine oxides of Zn, Cd or main-group metals, DD-RSH-CAM's gap was always wider than the measured one, by 0.7 eV on average. So this gap may be too wide, and levels may lie nearer one edge or both than is given.", "The remaining notes are on the crystal's structure and ground state.", "The gap in r²SCAN is typically 20 to 30% too narrow, by our tests."], "caution": "Some of these results are doubtful; see the notes after them.", "structure": {"cell": {"a": 5.95, "b": 8.251, "c": 5.735}, "sites": [["La", "4c", 0.0533, 0.25, 0.4845], ["In", "4a", 0, 0, 0], ["O", "4c", 0.4552, 0.25, 0.6129], ["O", "8d", 0.1983, 0.5597, 0.696]], "relaxed_in": "r²SCAN", "starting_structure": "a measured one from the Crystallography Open Database"}, "values": {"host_band_gap_eV": 5.28, "stable_charges": null, "transition_levels": [{"charges": "+3/+1", "above_valence_band_eV": 3.74, "below_conduction_band_eV": 1.54}, {"charges": "+1/0", "above_valence_band_eV": null, "below_conduction_band_eV": null}]}, "ground_state": {"method": "r²SCAN", "program": "our DFT code", "energy_above_hull_meV_per_atom": 0, "magnetic_order": "none"}, "notes_on_the_results": {"notes": ["VASP then ran DD-RSH-CAM on three of the defect's structures and on the perfect cell, with the atoms held. Those are the states that were stable in r²SCAN or might become so, and the hybrid hasn't tested any other charge. The valence-band top is the perfect cell's highest level, moved by r²SCAN's step from its k-point to the true top, and the gap of 5.3 eV is DD-RSH-CAM's by our DFT code. DD-RSH-CAM's share of exact exchange falls from 100% at short range to 22% at long range, which is the inverse of the crystal's electronic permittivity, and is half way between at 0.3 Å.", "The study in r²SCAN has these doubts. No charge more negative than +1 was calculated. The defect may rearrange again to take more carriers, so which of those are stable isn't known. The hybrid ran only on its structures, so a level beside a charge of 0 isn't settled here either.", "As the Fermi level rises through the gap, the defect's charge seems to go from +3 to +1, then 0. (+3/+1) lies 3.74 eV above the valence-band top and 1.54 eV below the conduction-band bottom. It takes more than one electron at once (negative U), and there the charge +2 lies 0.30 eV higher. (+1/0) isn't settled: at a charge of 0, its electron might trap itself in so polar a crystal, and no distortion that would trap it was calculated. It isn't known whether the defect can turn negative.", "Counting from the valence-band top, the study from r²SCAN's energies, in HSE06's gap of 4.3 eV, has (+3/+1) at 3.05 eV; (+1/0) not settled. That puts (+3/+1) 1.25 eV below HSE06's conduction-band bottom. Not all of that study's levels are settled.", "At a charge of +3, it has 5 O at 2.00 to 2.26 Å. At a charge of +1, it has 5 O at 2.10 to 2.55 Å and 1 In at 2.55 Å, and one In atom has moved 0.9 Å away from it.", "The remaining notes are on the crystal's structure and ground state.", "Only estimates put some other structures of this formula higher, so one may still be lower. They rest partly on a stored DFT result in our DFT code's r²SCAN, and partly on structures that a learned potential relaxed, and DFT didn't."]}, "run_times": {"this_property": ["Our DFT code, r²SCAN DFPT permittivity and Born charges with their ground state (20 atoms, 36 k-points, further k-points of its own for the field's response): 65 s on 4 vCPUs (Intel Xeon).", "Our DFT code, RPA@r²SCAN dielectric matrix at one q-point with its ground state (20 atoms, 2 k-points, 1,174 empty bands, 150 eV screening cutoff): 25 s on 16 vCPUs (AMD EPYC).", "Our DFT code, DD-RSH-CAM single point (20 atoms, 24 k-points): 38 s on 16 vCPUs (AMD EPYC).", "Our DFT code, DD-RSH-CAM's screened stand-in single point with band energies (20 atoms, 24 k-points, bands at 2 k-points): 77 s on 16 vCPUs (AMD EPYC).", "Our DFT code, r²SCAN single point (20 atoms, 36 k-points): 11 s on 4 vCPUs (Intel Xeon 6975P-C).", "Our DFT code, HSE06 single point with band energies (20 atoms, 24 k-points, bands at 2 k-points): 52 s on 16 vCPUs (AMD EPYC).", "Our DFT code, r²SCAN single point with band energies (20 atoms, 64 k-points, bands at 4 k-points): 9 s on 4 vCPUs (AMD EPYC 9R45).", "Our DFT code, r²SCAN DFPT Γ-point phonons, permittivity and Born charges with their ground state (20 atoms, 36 k-points, further k-points of its own for the field's response): 1.9 min on 4 vCPUs (AMD EPYC 9R45).", "pydefect, finite-size charge corrections, 14 runs: 2 to 3 s each on 4 vCPUs (AMD EPYC), summing to 31 s.", "Its runs, timed or not, include those on the perfect crystal, and the semilocal search for the defect's structures."]}}